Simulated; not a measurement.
{"formula": "Cs4OsO4", "space_group": "I4/m", "property": "orbital make-up of the electronic states", "method": {"name": "r²SCAN, with Löwdin's projections of the states", "program": "our DFT code", "known_error": "In our tests on 61 crystals, our DFT code and VASP agreed within 0.05 eV on a centre and 1 point on a share nine times in ten, but another choice of orbitals often changes a share by 10 to 60% of itself, and typically moves a centre by 0.1 eV, or by 0.3 for an early metal's d and 0.7 for a metal's p."}, "notes": ["Our DFT code projects the states on free atoms' orbitals, made orthogonal by Löwdin's method, and our own script averages over energy, so counts and shares are approximate.", "A shell's centre is the mean energy of the middle 80% of its filled states, over all its element's atoms, and its marks are the means around their 10% and 90% points. Its count includes its share of the bonds, so a formally empty shell has one too.", "What a shell has below the lowest energy that is counted, as in the 2s bands of N, O and F, is left out, so its count can be short.", "Energies are from the valence-band top, and states are counted down to −12 eV, or −17 for Cs 5p. A shell may have gaps between its marks, so its centre is a mean and needn't be a level. Weight in a distant band can pull a mark far out, and the centre too.", "The shares of the highest filled and the lowest empty state are means over any states that are degenerate with them. Those within 0.3 eV can differ, since a flatter band nearby can outweigh that state.", "The rest of the states lies in shells that aren't named, such as most elements' outer s, or in no orbital, as between the atoms. Most metals' empty p shells aren't projected on, so their neighbours' counts and shares take in part of that weight.", "The empty d shell of Cs isn't projected on, so the other atoms' shares take in part of that weight.", "These states are calculated without spin–orbit coupling, which would split Cs 5p and Os 5d.", "The remaining notes are on the crystal's structure and ground state.", "With spin–orbit coupling a gap in r²SCAN is usually too narrow, so it needn't be nearer the real one than the gap without.", "The magnetic orders were compared without spin–orbit coupling, which is strong on Os, and can change which is lowest.", "r²SCAN can choose the wrong magnetic order, or give one to a crystal that really has none."], "caution": "The crystal's structure or ground state is in some doubt; see the notes after the results.", "structure": {"cell": {"a": 8.636, "c": 5.962}, "sites": [["Cs", "8h", 0.2047, 0.3941, 0], ["Os", "2a", 0, 0, 0], ["O", "8h", 0.0659, 0.7901, 0]], "relaxed_in": "r²SCAN", "starting_structure": "a calculated one from the Open Quantum Materials Database"}, "values": {"filled_shells": {"Cs 5p": {"electrons_per_atom": 5.9, "centre_eV": -9.54, "lower_mark_eV": -10.3, "upper_mark_eV": -8.8}, "Os 5d": {"electrons_per_atom": 5.7, "centre_eV": -3.5, "lower_mark_eV": -5.8, "upper_mark_eV": -0.1}, "O 2p": {"electrons_per_atom": 5.1, "centre_eV": -3.37, "lower_mark_eV": -5.8, "upper_mark_eV": -1.7}}, "shares_within_0.3_eV_of_the_valence_band_top_percent": {"Os 5d": 50, "O 2p": 45, "the rest": 4}, "shares_within_0.3_eV_of_the_conduction_band_bottom_percent": {"Os 5d": 51, "O 2p": 40, "the rest": 9}, "shares_of_the_highest_filled_state_percent": {"Os 5d": 50, "O 2p": 47, "the rest": 4}, "shares_of_the_lowest_empty_state_percent": {"Os 5d": 50, "O 2p": 39, "the rest": 11}}, "ground_state": {"method": "r²SCAN", "program": "our DFT code", "energy_above_hull_meV_per_atom": 0, "magnetic_order": "antiferromagnetic"}, "notes_on_the_results": {"notes": ["The highest energy at which Cs 5p holds most of the states is −8.85 eV, and the next band begins 2.60 eV above that.", "The remaining notes are on the crystal's structure and ground state.", "Without a U, the gap in r²SCAN of a compound with moments on an open d shell can be several times too narrow."]}, "run_times": {"this_property": ["Our DFT code, r²SCAN single point with density of states (18 atoms, 48 k-points, 486-point k-mesh for the density of states, spin-polarised): 2.1 min on 16 vCPUs (Intel Xeon)."]}}